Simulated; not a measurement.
{"formula": "ScMgIr2Ga2", "space_group": "P-3m1", "property": "orbital make-up of the electronic states", "method": {"name": "r²SCAN, with Löwdin's projections of the states", "program": "our DFT code", "known_error": "In our tests on 61 crystals, our DFT code and VASP agreed within 0.05 eV on a centre and 1 point on a share nine times in ten, but another choice of orbitals often changes a share by 10 to 60% of itself, and typically moves a centre by 0.1 eV, or by 0.3 for an early metal's d and 0.7 for a metal's p."}, "notes": ["Our DFT code projects the states on free atoms' orbitals, made orthogonal by Löwdin's method, and our own script averages over energy, so counts and shares are approximate.", "A shell's centre is the mean energy of the middle 80% of its filled states, over all its element's atoms, and its marks are the means around their 10% and 90% points. Its count includes its share of the bonds, so a formally empty shell has one too.", "Energies are from the Fermi level, and states are counted down to −12 eV, or −17 for Sc 3d, Ga 4s and Ga 4p. A shell may have gaps between its marks, so its centre is a mean and needn't be a level. Weight in a distant band can pull a mark far out, and the centre too.", "Densities of states are of both spins, and are converged to about 5%, except beside narrow peaks and in dips. Those at the Fermi level are averaged over about 0.1 eV, so beside a steep edge they take in its tail.", "The rest of the states lies in shells that aren't named, such as most elements' outer s, or in no orbital, as between the atoms. Most metals' empty p shells aren't projected on, so their neighbours' counts and shares take in part of that weight.", "The d shell of Sc is wide enough to take in part of the neighbours' states, so its weight in the filled states and at the Fermi level can be too high.", "These states are calculated without spin–orbit coupling, which would split Ir 5d."], "values": {"filled_shells": {"Sc 3d": {"electrons_per_atom": 1.9, "centre_eV": -2.54, "lower_mark_eV": -6.2, "upper_mark_eV": -0.7}, "Ir 5d": {"electrons_per_atom": 8.2, "centre_eV": -2.86, "lower_mark_eV": -4.9, "upper_mark_eV": -1.4}, "Ga 4s": {"electrons_per_atom": 1.2, "centre_eV": -7.46, "lower_mark_eV": -9.3, "upper_mark_eV": -3.1}, "Ga 4p": {"electrons_per_atom": 2.4, "centre_eV": -3.8, "lower_mark_eV": -6.6, "upper_mark_eV": -1.1}}, "states_at_the_fermi_level_per_eV_per_atom": 0.22, "mean_states_per_eV_per_atom_in_ranges_from_the_fermi_level": {"−1.5 to 0 eV": 0.41, "−0.3 to 0 eV": 0.22, "0 to 0.3 eV": 0.26, "0 to 1.5 eV": 0.52}, "shares_at_the_fermi_level_percent": {"Ir 5d": 36, "Ga 4p": 23, "Sc 3d": 22, "Ga 4s": 5, "the rest": 14}, "states_at_the_fermi_level_per_eV_per_atom_of_its_element": {"Sc 3d": 0.3, "Ir 5d": 0.24, "Ga 4s": 0.036, "Ga 4p": 0.15}}, "structure": {"cell": {"a": 4.341, "c": 5.797}, "sites": [["Sc", "1a", 0, 0, 0], ["Mg", "1b", 0, 0, 0.5], ["Ir", "2d", "1/3", "2/3", 0.299], ["Ga", "2d", "1/3", "2/3", 0.7613]], "relaxed_in": "r²SCAN", "starting_structure": "a calculated one from the Alexandria database"}, "ground_state": {"method": "r²SCAN", "program": "our DFT code", "energy_above_hull_meV_per_atom": 65, "magnetic_order": "none"}, "notes_on_the_results": {"notes": ["Within 1.5 eV of the Fermi level the density of states, per eV and atom and averaged over about 0.1 eV, is highest (0.69) at +0.55 eV. Within 1.5 eV of the Fermi level it is lowest (0.22) at −0.10 eV."]}, "run_times": {"this_property": ["Our DFT code, r²SCAN single point with density of states (6 atoms, 600 k-points, 3,888-point k-mesh for the density of states): 11 s on 16 vCPUs (AMD EPYC)."]}}